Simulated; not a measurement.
{"series": "O₂ molecules in amorphous Ga–Zn oxides", "what_changes": "Zn's share of the cations, and the rate of cooling where the members' names differ in it", "about": "These values are gathered from the members' own records, and the series may have further members that aren't given here. A pair of members is compared in the methods that have both. The methods disagree on it if two put it in opposite orders, each by more than any stated margin, and it's otherwise too close to tell if one is within that margin. Signs are counted likewise. A percentage is null where the mean size is within the margin. Agreement between methods doesn't show that they're right.", "quantities": [{"quantity": "the mean over sites of the barrier of the lowest hop found at charge 0 (O₂ moves to another place), in eV", "methods_and_checks": ["Plane-wave PAW DFT in our DFT code, in periodic amorphous cells of about 72 metal atoms that a learned potential quenched and r²SCAN relaxed. r²SCAN found the structures, and the hybrids are single points there. DD-PBE0 has 1/ε∞ of exact exchange, and HISS is a double range-separated hybrid. Each site is an O that was chosen beside its cell's widest void. \"HSE06, relaxed\" is no single point, but has each structure converged again in HSE06. At each charge DFT relaxed starting structures about the site. Where a first round of those gave a form of the wanted sort, with an even number of electrons, a learned potential proposed more. The lowest form of that sort was taken, which needn't be the lowest in the cell. Where hops were searched, it then settled, step by step, into any lower minimum that it reaches with its charge kept, either over less than 0.2 eV or, if that minimum is no hop away, by a way no higher than its lowest hop. The film wasn't annealed about it. The two added O stay bonded: as a molecule at 0, a superoxide at −1 and a peroxide at −2. Unlike other even forms, the molecule was relaxed with spin, as a triplet, and has to keep at least 1.4 of its spin of 2 on its own atoms. Two separate added O may lie lower, and so may the charge −4, as two oxide ions. The first starts lay within about 3.5 Å of the chosen O, and were followed wherever they relaxed to. No dispersion correction was added, which would lower a molecule's energy in the film. Its turning and rattling are treated as harmonic vibrations, which is crude in a wide void. A hop moves the defect by over 1.5 Å, or changes which anions are bonded to each other. It keeps its charge all the way, and in r²SCAN has a barrier back of at least 0.15 eV. Ways on which the charge leaves for a band weren't aimed at, and don't count. A hop may only cross the void that it's in, and leaving that can take several times as much, so the lowest doesn't show how mobile it is. It starts beside its cell's widest void, so the barriers to leaving that are probably higher than those between narrower places. Only the triplet's moves to other voids were aimed at, and at most sites only to those in which the molecule has at least 1.6 of its spin. That shuts out narrow voids, and any where it shares its spin with the film's O. A way counts if it keeps 1.4 at every minimum, though it may have less at a saddle. Splitting, or bonding to the film's O as a singlet, may be easier. A hop's barrier is r²SCAN's highest saddle over the start, with no zero-point energy or correction for images. Where it has several, those within 0.1 eV of that one were tested too, and some lower ones, as where its prefactor is large. Its rate adds the waiting time over any of them that lengthens the wait by a quarter or more in some method. An untested one may still be the slowest. A rate is along that one way, and counts no time in any minimum but the start. A hop's end may fall further. A single hop may be undone, so these aren't the activation energies of diffusion. A hop is a site's lowest of its sort in r²SCAN, even where the defect would sooner ionise. A site has no value where none of that sort was converged, and may have none where its search suggests a lower one, so those that have one needn't be typical. Nor has it one in a method in which the hop is shallow, with a filled level at its start or a counted saddle over the conduction edge or within 0.3 eV of it. Of a site's hops that end with the same sort of bonds among anions, only the lowest counts, and none does where a lower way was left unjoined. Two sites that lead to one form and hop count once. The methods share their sites, so they can agree on a difference that is only the sites' scatter. At 14 sites of seven such defects in two compositions, r²SCAN's search was repeated with about twice the starts and paths. Two, of F and Cl in an O's place, found lower starts and hadn't ended. Of the others' 14 lowest barriers, eight stayed within 0.05 eV, and six fell, by 3 to 23%, so a lower hop is often missed. Converged again in cells four times as large, in r²SCAN at the lower cutoff, 13 barriers moved by 0.06 eV (root mean square; 4% of their mean), and one of them by about 20%. Another, which moves 26 atoms, didn't converge there. At the same structures, 94 r²SCAN barriers, none of them O₂'s, differed in VASP by 0.05 eV (root mean square; 4% of their mean), and the oxide ion's by 9%. Against the RPA at the same structures, 131 barriers of F, Cl, N₂ and the oxide ion differed by 8% in r²SCAN, 4% in HSE06, 5% in DD-PBE0 and 14% in HISS (root mean squares, over their mean of 1.3 eV). These defects' prefactors weren't tested, and nor was the harmonic approximation. We know of no measured barrier or rate that is surely this defect's, so these values are unchecked."], "members": [{"member": "In:Ga:Zn = 0:1:0, cooled at 10 K/ps", "note": "Over 4 of 8 sites, with a standard error of about 0.38. Those that have it needn't be typical. At 4 of them, in some method and with electrons at the conduction edge, the defect may sooner change its charge.", "r²SCAN": 2.61, "HSE06": 2.81, "DD-PBE0": 2.85, "HISS": 2.95, "HSE06, relaxed": 2.79}, {"member": "In:Ga:Zn = 0:5:1, cooled at 10 K/ps", "note": "Over 7 of 8 sites, with a standard error of about 0.37. At 7 of them, in some method and with electrons at the conduction edge, the defect may sooner change its charge.", "r²SCAN": 1.71, "HSE06": 1.85, "DD-PBE0": 1.89, "HISS": 1.98, "HSE06, relaxed": 1.83}, {"member": "In:Ga:Zn = 0:2:1, cooled at 10 K/ps", "note": "Over 8 of 8 sites, with a standard error of about 0.31. At 8 of them, in some method and with electrons at the conduction edge, the defect may sooner change its charge.", "r²SCAN": 1.37, "HSE06": 1.46, "DD-PBE0": 1.47, "HISS": 1.51}, {"member": "In:Ga:Zn = 0:1:1, cooled at 10 K/ps", "note": "Over 7 of 8 sites, with a standard error of about 0.20. At 7 of them, in some method and with electrons at the conduction edge, the defect may sooner change its charge.", "r²SCAN": 1.2, "HSE06": 1.27, "DD-PBE0": 1.27, "HISS": 1.29, "HSE06, relaxed": 1.26}, {"member": "In:Ga:Zn = 0:1:2, cooled at 30 K/ps", "note": "Over 5 of 7 sites, with a standard error of about 0.30. Those that have it needn't be typical. At 5 of them, in some method and with electrons at the conduction edge, the defect may sooner change its charge.", "r²SCAN": 1.35, "HSE06": 1.53, "DD-PBE0": 1.54, "HISS": 1.58, "HSE06, relaxed": 1.51}, {"member": "In:Ga:Zn = 0:1:5, cooled at 30 K/ps", "note": "Over 6 of 7 sites, with a standard error of about 0.19. At 6 of them, in some method and with electrons at the conduction edge, the defect may sooner change its charge.", "r²SCAN": 1.59, "HSE06": 1.73, "DD-PBE0": 1.75, "HISS": 1.85, "HSE06, relaxed": 1.71}], "agreement": {"margin": 0.54, "all methods": {"on_each_member's_sign": {"agree": 6, "disagree": 0}, "on_each_pair's_order": {"agree": 5, "disagree": 0, "too_close_to_tell": 10}}, "HSE06 against r²SCAN": {"on_each_member's_sign": {"agree": 6, "disagree": 0}, "on_each_pair's_order": {"agree": 5, "disagree": 0, "too_close_to_tell": 10}, "mean_difference": 0.137, "mean_absolute_difference_as_percent_of_the_mean_size": 8.3, "mean_absolute_difference_in_changes_between_members_as_percent_of_their_mean_size": 11.0}, "DD-PBE0 against r²SCAN": {"on_each_member's_sign": {"agree": 6, "disagree": 0}, "on_each_pair's_order": {"agree": 5, "disagree": 0, "too_close_to_tell": 10}, "mean_difference": 0.157, "mean_absolute_difference_as_percent_of_the_mean_size": 9.6, "mean_absolute_difference_in_changes_between_members_as_percent_of_their_mean_size": 13.7}, "HISS against r²SCAN": {"on_each_member's_sign": {"agree": 6, "disagree": 0}, "on_each_pair's_order": {"agree": 5, "disagree": 0, "too_close_to_tell": 10}, "mean_difference": 0.222, "mean_absolute_difference_as_percent_of_the_mean_size": 13.5, "mean_absolute_difference_in_changes_between_members_as_percent_of_their_mean_size": 20.0}, "HSE06, relaxed against r²SCAN": {"on_each_member's_sign": {"agree": 5, "disagree": 0}, "on_each_pair's_order": {"agree": 4, "disagree": 0, "too_close_to_tell": 6}, "mean_difference": 0.128, "mean_absolute_difference_as_percent_of_the_mean_size": 7.6, "mean_absolute_difference_in_changes_between_members_as_percent_of_their_mean_size": 8.8}}}, {"quantity": "the mean over sites of log10 of the rate per second of the lowest hop found at charge 0 (O₂ moves to another place), at 400 °C", "methods_and_checks": ["Plane-wave PAW DFT in our DFT code, in periodic amorphous cells of about 72 metal atoms that a learned potential quenched and r²SCAN relaxed. r²SCAN found the structures, and the hybrids are single points there. DD-PBE0 has 1/ε∞ of exact exchange, and HISS is a double range-separated hybrid. Each site is an O that was chosen beside its cell's widest void. \"HSE06, relaxed\" is no single point, but has each structure converged again in HSE06. At each charge DFT relaxed starting structures about the site. Where a first round of those gave a form of the wanted sort, with an even number of electrons, a learned potential proposed more. The lowest form of that sort was taken, which needn't be the lowest in the cell. Where hops were searched, it then settled, step by step, into any lower minimum that it reaches with its charge kept, either over less than 0.2 eV or, if that minimum is no hop away, by a way no higher than its lowest hop. The film wasn't annealed about it. The two added O stay bonded: as a molecule at 0, a superoxide at −1 and a peroxide at −2. Unlike other even forms, the molecule was relaxed with spin, as a triplet, and has to keep at least 1.4 of its spin of 2 on its own atoms. Two separate added O may lie lower, and so may the charge −4, as two oxide ions. The first starts lay within about 3.5 Å of the chosen O, and were followed wherever they relaxed to. No dispersion correction was added, which would lower a molecule's energy in the film. Its turning and rattling are treated as harmonic vibrations, which is crude in a wide void. A hop moves the defect by over 1.5 Å, or changes which anions are bonded to each other. It keeps its charge all the way, and in r²SCAN has a barrier back of at least 0.15 eV. Ways on which the charge leaves for a band weren't aimed at, and don't count. A hop may only cross the void that it's in, and leaving that can take several times as much, so the lowest doesn't show how mobile it is. It starts beside its cell's widest void, so the barriers to leaving that are probably higher than those between narrower places. Only the triplet's moves to other voids were aimed at, and at most sites only to those in which the molecule has at least 1.6 of its spin. That shuts out narrow voids, and any where it shares its spin with the film's O. A way counts if it keeps 1.4 at every minimum, though it may have less at a saddle. Splitting, or bonding to the film's O as a singlet, may be easier. A hop's barrier is r²SCAN's highest saddle over the start, with no zero-point energy or correction for images. Where it has several, those within 0.1 eV of that one were tested too, and some lower ones, as where its prefactor is large. Its rate adds the waiting time over any of them that lengthens the wait by a quarter or more in some method. An untested one may still be the slowest. A rate is along that one way, and counts no time in any minimum but the start. A hop's end may fall further. A single hop may be undone, so these aren't the activation energies of diffusion. A hop is a site's lowest of its sort in r²SCAN, even where the defect would sooner ionise. A site has no value where none of that sort was converged, and may have none where its search suggests a lower one, so those that have one needn't be typical. Nor has it one in a method in which the hop is shallow, with a filled level at its start or a counted saddle over the conduction edge or within 0.3 eV of it. Of a site's hops that end with the same sort of bonds among anions, only the lowest counts, and none does where a lower way was left unjoined. Rates are from harmonic transition-state theory with quantum modes and no thermal expansion, times Skodje and Truhlar's tunnelling factor for a parabolic barrier. A prefactor is one saddle's rate divided by exp(−barrier/kT), so it includes the zero-point energy, which the barrier leaves out. Every method's rate has r²SCAN's prefactor, in which any other mode within 15 cm⁻¹ of zero counts as 15. Two sites that lead to one form and hop count once. The methods share their sites, so they can agree on a difference that is only the sites' scatter. At 14 sites of seven such defects in two compositions, r²SCAN's search was repeated with about twice the starts and paths. Two, of F and Cl in an O's place, found lower starts and hadn't ended. Of the others' 14 lowest barriers, eight stayed within 0.05 eV, and six fell, by 3 to 23%, so a lower hop is often missed. Converged again in cells four times as large, in r²SCAN at the lower cutoff, 13 barriers moved by 0.06 eV (root mean square; 4% of their mean), and one of them by about 20%. Another, which moves 26 atoms, didn't converge there. At the same structures, 94 r²SCAN barriers, none of them O₂'s, differed in VASP by 0.05 eV (root mean square; 4% of their mean), and the oxide ion's by 9%. Against the RPA at the same structures, 131 barriers of F, Cl, N₂ and the oxide ion differed by 8% in r²SCAN, 4% in HSE06, 5% in DD-PBE0 and 14% in HISS (root mean squares, over their mean of 1.3 eV). These defects' prefactors weren't tested, and nor was the harmonic approximation. We know of no measured barrier or rate that is surely this defect's, so these values are unchecked."], "members": [{"member": "In:Ga:Zn = 0:1:0, cooled at 10 K/ps", "note": "Over 4 of 8 sites, with a standard error of about 3.61. Those that have it needn't be typical. At 4 of them, in some method and with electrons at the conduction edge, the defect may sooner change its charge.", "r²SCAN": -7.6, "HSE06": -9.1, "DD-PBE0": -9.3, "HISS": -10.1, "HSE06, relaxed": -8.9}, {"member": "In:Ga:Zn = 0:5:1, cooled at 10 K/ps", "note": "Over 7 of 8 sites, with a standard error of about 2.68. At 7 of them, in some method and with electrons at the conduction edge, the defect may sooner change its charge.", "r²SCAN": -0.3, "HSE06": -1.4, "DD-PBE0": -1.6, "HISS": -2.3, "HSE06, relaxed": -1.2}, {"member": "In:Ga:Zn = 0:2:1, cooled at 10 K/ps", "note": "Over 7 of 8 sites, with a standard error of about 2.24. At 7 of them, in some method and with electrons at the conduction edge, the defect may sooner change its charge.", "r²SCAN": 2.7, "HSE06": 2.1, "DD-PBE0": 2.1, "HISS": 1.7}, {"member": "In:Ga:Zn = 0:1:1, cooled at 10 K/ps", "note": "Over 7 of 8 sites, with a standard error of about 1.47. At 7 of them, in some method and with electrons at the conduction edge, the defect may sooner change its charge.", "r²SCAN": 3.0, "HSE06": 2.6, "DD-PBE0": 2.6, "HISS": 2.4, "HSE06, relaxed": 2.6}, {"member": "In:Ga:Zn = 0:1:2, cooled at 30 K/ps", "note": "Over 5 of 7 sites, with a standard error of about 2.53. Those that have it needn't be typical. At 5 of them, in some method and with electrons at the conduction edge, the defect may sooner change its charge.", "r²SCAN": 1.7, "HSE06": 0.3, "DD-PBE0": 0.2, "HISS": 0.0, "HSE06, relaxed": 0.4}, {"member": "In:Ga:Zn = 0:1:5, cooled at 30 K/ps", "note": "Over 6 of 7 sites, with a standard error of about 1.71. At 6 of them, in some method and with electrons at the conduction edge, the defect may sooner change its charge.", "r²SCAN": 0.8, "HSE06": -0.2, "DD-PBE0": -0.4, "HISS": -1.2, "HSE06, relaxed": -0.1}], "agreement": {"margin": 5.11, "all methods": {"on_each_member's_sign": {"agree": 1, "disagree": 0, "too_close_to_tell": 5}, "on_each_pair's_order": {"agree": 5, "disagree": 0, "too_close_to_tell": 10}}, "HSE06 against r²SCAN": {"on_each_member's_sign": {"agree": 1, "disagree": 0, "too_close_to_tell": 5}, "on_each_pair's_order": {"agree": 5, "disagree": 0, "too_close_to_tell": 10}, "mean_difference": -1.0, "mean_absolute_difference_as_percent_of_the_mean_size": null, "mean_absolute_difference_in_changes_between_members_as_percent_of_their_mean_size": null}, "DD-PBE0 against r²SCAN": {"on_each_member's_sign": {"agree": 1, "disagree": 0, "too_close_to_tell": 5}, "on_each_pair's_order": {"agree": 5, "disagree": 0, "too_close_to_tell": 10}, "mean_difference": -1.12, "mean_absolute_difference_as_percent_of_the_mean_size": null, "mean_absolute_difference_in_changes_between_members_as_percent_of_their_mean_size": null}, "HISS against r²SCAN": {"on_each_member's_sign": {"agree": 1, "disagree": 0, "too_close_to_tell": 5}, "on_each_pair's_order": {"agree": 5, "disagree": 0, "too_close_to_tell": 10}, "mean_difference": -1.63, "mean_absolute_difference_as_percent_of_the_mean_size": null, "mean_absolute_difference_in_changes_between_members_as_percent_of_their_mean_size": null}, "HSE06, relaxed against r²SCAN": {"on_each_member's_sign": {"agree": 1, "disagree": 0, "too_close_to_tell": 4}, "on_each_pair's_order": {"agree": 4, "disagree": 0, "too_close_to_tell": 6}, "mean_difference": -0.96, "mean_absolute_difference_as_percent_of_the_mean_size": null, "mean_absolute_difference_in_changes_between_members_as_percent_of_their_mean_size": null}}}, {"quantity": "the mean over sites of the level (0/−2) from the conduction edge, in eV", "methods_and_checks": ["Plane-wave PAW DFT in our DFT code, in periodic amorphous cells of about 72 metal atoms that a learned potential quenched and r²SCAN relaxed. r²SCAN found the structures, and the hybrids are single points there. DD-PBE0 has 1/ε∞ of exact exchange, and HISS is a double range-separated hybrid. Each site is an O that was chosen beside its cell's widest void. \"HSE06, relaxed\" is no single point, but has each structure converged again in HSE06. At each charge DFT relaxed starting structures about the site. Where a first round of those gave a form of the wanted sort, with an even number of electrons, a learned potential proposed more. The lowest form of that sort was taken, which needn't be the lowest in the cell. Where hops were searched, it then settled, step by step, into any lower minimum that it reaches with its charge kept, either over less than 0.2 eV or, if that minimum is no hop away, by a way no higher than its lowest hop. The film wasn't annealed about it. The two added O stay bonded: as a molecule at 0, a superoxide at −1 and a peroxide at −2. Unlike other even forms, the molecule was relaxed with spin, as a triplet, and has to keep at least 1.4 of its spin of 2 on its own atoms. Two separate added O may lie lower, and so may the charge −4, as two oxide ions. The first starts lay within about 3.5 Å of the chosen O, and were followed wherever they relaxed to. No dispersion correction was added, which would lower a molecule's energy in the film. Its turning and rattling are treated as harmonic vibrations, which is crude in a wide void. A formation energy has the Fermi level at the same method's conduction edge, counts O from ½O₂ at rest, and has Kumagai and Oba's correction for a charge's images. A level (q/q′) is the Fermi level at which those charges' lowest forms tie. Unless they say otherwise, levels are counted from the same method's conduction edge in the perfect cell, with its atoms at rest, so a positive one is in the band. The valence edge is that cell's highest filled level, and a level under it means that the holes would rather be in the band. Two charges' forms may lie at different places, and what is calculated from both then includes the energy of that move. A site that has no such form, as one that traps nothing, has no value. Two sites that lead to one form count once. The methods share their sites, so they can agree on a difference that is only the sites' scatter. At 30 sites of ten such defects in three compositions, r²SCAN's search was repeated with up to twice the starts and other random shakes. Of their 55 forms, 51 kept their energy within 0.05 eV. The other four differed by 0.3 to 0.5 eV (20 to 35% of r²SCAN's mean gap), two each way, so a search can miss a lower form. In cells four times as large, relaxed again in r²SCAN at the lower cutoff and with no new search, 55 formation energies moved by 0.13 eV, and 39 levels by 0.12 (root mean squares; both about 9% of that gap). Those of charged added O, of two holes and of two trapped electrons moved by up to 0.5. At the same structures, 16 r²SCAN levels differed in VASP by 0.04 eV, and 47 formation energies by 0.08 (root mean squares; 3 and 6% of that gap). From each method's conduction edge, 27 two-electron levels of added O, and of N, F or Cl in an O's place, lay on average 0.60 eV higher in r²SCAN than in the RPA with G₀W₀'s edge, and 0.42 higher in HSE06 (20 and 14% of G₀W₀'s gap). DD-PBE0's and HISS's differed from the RPA's by 2 and 4% of it (root mean squares). No energy or level of this defect in an amorphous film was compared with a measurement, so those and their trends with composition are unchecked. We found no sound measured energy of a peroxide of In, Ga or Zn. In crystals, the enthalpies of making Li₂O₂, SrO₂ and BaO₂ from their metals' oxides and O₂ were compared with measured ones, at 298 K and with r²SCAN's harmonic modes. HSE06's were too high by 0.29 eV for each added O (a root mean square; 49% of their size), which misses our bar of 0.2 eV, DD-PBE0's by 49%, HISS's by 41% and r²SCAN's by 27%. HSE06's changes between metals were off by 17% of the measured changes, within our bar of 50%. HSE06's gap of amorphous InGaZnO₄ is 21% under measured ones, and DD-PBE0's and HISS's are 8 to 9% over."], "members": [{"member": "In:Ga:Zn = 0:1:0, cooled at 10 K/ps", "note": "Over 8 of 8 sites, with a standard error of about 0.09. Hops were searched at 8 sites, which lets a form settle lower.", "r²SCAN": -0.8, "HSE06": -1.02, "DD-PBE0": -1.55, "HISS": -1.46, "HSE06, relaxed": -1.05}, {"member": "In:Ga:Zn = 0:5:1, cooled at 10 K/ps", "note": "Over 8 of 8 sites, with a standard error of about 0.04. Hops were searched at 8 sites, which lets a form settle lower.", "r²SCAN": -0.74, "HSE06": -1.0, "DD-PBE0": -1.54, "HISS": -1.42, "HSE06, relaxed": -1.02}, {"member": "In:Ga:Zn = 0:2:1, cooled at 10 K/ps", "note": "Over 8 of 8 sites, with a standard error of about 0.11. Hops were searched at 8 sites, which lets a form settle lower.", "r²SCAN": -0.67, "HSE06": -0.93, "DD-PBE0": -1.48, "HISS": -1.34, "HSE06, relaxed": -0.95}, {"member": "In:Ga:Zn = 0:1:1, cooled at 10 K/ps", "note": "Over 8 of 8 sites, with a standard error of about 0.05. Hops were searched at 8 sites, which lets a form settle lower.", "r²SCAN": -0.68, "HSE06": -0.95, "DD-PBE0": -1.47, "HISS": -1.36, "HSE06, relaxed": -0.97}, {"member": "In:Ga:Zn = 0:1:2, cooled at 30 K/ps", "note": "Over 7 of 7 sites, with a standard error of about 0.04. Hops were searched at 7 sites, which lets a form settle lower.", "r²SCAN": -0.45, "HSE06": -0.7, "DD-PBE0": -1.21, "HISS": -1.12, "HSE06, relaxed": -0.72}, {"member": "In:Ga:Zn = 0:1:5, cooled at 30 K/ps", "note": "Over 6 of 7 sites, with a standard error of about 0.08. Hops were searched at 7 sites, which lets a form settle lower.", "r²SCAN": -0.54, "HSE06": -0.86, "DD-PBE0": -1.32, "HISS": -1.31, "HSE06, relaxed": -0.87}], "agreement": {"margin": 0.16, "all methods": {"on_each_member's_sign": {"agree": 6, "disagree": 0}, "on_each_pair's_order": {"agree": 4, "disagree": 0, "too_close_to_tell": 11}}, "HSE06 against r²SCAN": {"on_each_member's_sign": {"agree": 6, "disagree": 0}, "on_each_pair's_order": {"agree": 4, "disagree": 0, "too_close_to_tell": 11}, "mean_difference": -0.263, "mean_absolute_difference_as_percent_of_the_mean_size": 40.7, "mean_absolute_difference_in_changes_between_members_as_percent_of_their_mean_size": null}, "DD-PBE0 against r²SCAN": {"on_each_member's_sign": {"agree": 6, "disagree": 0}, "on_each_pair's_order": {"agree": 6, "disagree": 0, "too_close_to_tell": 9}, "mean_difference": -0.782, "mean_absolute_difference_as_percent_of_the_mean_size": 120.9, "mean_absolute_difference_in_changes_between_members_as_percent_of_their_mean_size": null}, "HISS against r²SCAN": {"on_each_member's_sign": {"agree": 6, "disagree": 0}, "on_each_pair's_order": {"agree": 4, "disagree": 0, "too_close_to_tell": 11}, "mean_difference": -0.688, "mean_absolute_difference_as_percent_of_the_mean_size": 106.4, "mean_absolute_difference_in_changes_between_members_as_percent_of_their_mean_size": null}, "HSE06, relaxed against r²SCAN": {"on_each_member's_sign": {"agree": 6, "disagree": 0}, "on_each_pair's_order": {"agree": 5, "disagree": 0, "too_close_to_tell": 10}, "mean_difference": -0.283, "mean_absolute_difference_as_percent_of_the_mean_size": 43.8, "mean_absolute_difference_in_changes_between_members_as_percent_of_their_mean_size": null}}}, {"quantity": "the mean over sites of the level (0/−1) from the conduction edge, in eV", "methods_and_checks": ["Plane-wave PAW DFT in our DFT code, in periodic amorphous cells of about 72 metal atoms that a learned potential quenched and r²SCAN relaxed. r²SCAN found the structures, and the hybrids are single points there. DD-PBE0 has 1/ε∞ of exact exchange, and HISS is a double range-separated hybrid. Each site is an O that was chosen beside its cell's widest void. \"HSE06, relaxed\" is no single point, but has each structure converged again in HSE06. At each charge DFT relaxed starting structures about the site. Where a first round of those gave a form of the wanted sort, with an even number of electrons, a learned potential proposed more. The lowest form of that sort was taken, which needn't be the lowest in the cell. Where hops were searched, it then settled, step by step, into any lower minimum that it reaches with its charge kept, either over less than 0.2 eV or, if that minimum is no hop away, by a way no higher than its lowest hop. The film wasn't annealed about it. The two added O stay bonded: as a molecule at 0, a superoxide at −1 and a peroxide at −2. Unlike other even forms, the molecule was relaxed with spin, as a triplet, and has to keep at least 1.4 of its spin of 2 on its own atoms. Two separate added O may lie lower, and so may the charge −4, as two oxide ions. The first starts lay within about 3.5 Å of the chosen O, and were followed wherever they relaxed to. No dispersion correction was added, which would lower a molecule's energy in the film. Its turning and rattling are treated as harmonic vibrations, which is crude in a wide void. A formation energy has the Fermi level at the same method's conduction edge, counts O from ½O₂ at rest, and has Kumagai and Oba's correction for a charge's images. A level (q/q′) is the Fermi level at which those charges' lowest forms tie. Unless they say otherwise, levels are counted from the same method's conduction edge in the perfect cell, with its atoms at rest, so a positive one is in the band. The valence edge is that cell's highest filled level, and a level under it means that the holes would rather be in the band. Two charges' forms may lie at different places, and what is calculated from both then includes the energy of that move. A site that has no such form, as one that traps nothing, has no value. Two sites that lead to one form count once. The methods share their sites, so they can agree on a difference that is only the sites' scatter. At 30 sites of ten such defects in three compositions, r²SCAN's search was repeated with up to twice the starts and other random shakes. Of their 55 forms, 51 kept their energy within 0.05 eV. The other four differed by 0.3 to 0.5 eV (20 to 35% of r²SCAN's mean gap), two each way, so a search can miss a lower form. In cells four times as large, relaxed again in r²SCAN at the lower cutoff and with no new search, 55 formation energies moved by 0.13 eV, and 39 levels by 0.12 (root mean squares; both about 9% of that gap). Those of charged added O, of two holes and of two trapped electrons moved by up to 0.5. At the same structures, 16 r²SCAN levels differed in VASP by 0.04 eV, and 47 formation energies by 0.08 (root mean squares; 3 and 6% of that gap). From each method's conduction edge, 27 two-electron levels of added O, and of N, F or Cl in an O's place, lay on average 0.60 eV higher in r²SCAN than in the RPA with G₀W₀'s edge, and 0.42 higher in HSE06 (20 and 14% of G₀W₀'s gap). DD-PBE0's and HISS's differed from the RPA's by 2 and 4% of it (root mean squares). No energy or level of this defect in an amorphous film was compared with a measurement, so those and their trends with composition are unchecked. We found no sound measured energy of a peroxide of In, Ga or Zn. In crystals, the enthalpies of making Li₂O₂, SrO₂ and BaO₂ from their metals' oxides and O₂ were compared with measured ones, at 298 K and with r²SCAN's harmonic modes. HSE06's were too high by 0.29 eV for each added O (a root mean square; 49% of their size), which misses our bar of 0.2 eV, DD-PBE0's by 49%, HISS's by 41% and r²SCAN's by 27%. HSE06's changes between metals were off by 17% of the measured changes, within our bar of 50%. HSE06's gap of amorphous InGaZnO₄ is 21% under measured ones, and DD-PBE0's and HISS's are 8 to 9% over."], "members": [{"member": "In:Ga:Zn = 0:1:0, cooled at 10 K/ps", "note": "Over 8 of 8 sites, with a standard error of about 0.15. Hops were searched at 8 sites, which lets a form settle lower.", "r²SCAN": -0.68, "HSE06": -0.89, "DD-PBE0": -1.42, "HISS": -1.33, "HSE06, relaxed": -0.92}, {"member": "In:Ga:Zn = 0:5:1, cooled at 10 K/ps", "note": "Over 8 of 8 sites, with a standard error of about 0.08. Hops were searched at 8 sites, which lets a form settle lower.", "r²SCAN": -0.82, "HSE06": -1.12, "DD-PBE0": -1.66, "HISS": -1.57, "HSE06, relaxed": -1.14}, {"member": "In:Ga:Zn = 0:2:1, cooled at 10 K/ps", "note": "Over 8 of 8 sites, with a standard error of about 0.16. Hops were searched at 8 sites, which lets a form settle lower.", "r²SCAN": -0.72, "HSE06": -1.0, "DD-PBE0": -1.55, "HISS": -1.42, "HSE06, relaxed": -1.01}, {"member": "In:Ga:Zn = 0:1:1, cooled at 10 K/ps", "note": "Over 8 of 8 sites, with a standard error of about 0.09. Hops were searched at 8 sites, which lets a form settle lower.", "r²SCAN": -0.71, "HSE06": -0.98, "DD-PBE0": -1.5, "HISS": -1.4, "HSE06, relaxed": -1.0}, {"member": "In:Ga:Zn = 0:1:2, cooled at 30 K/ps", "note": "Over 7 of 7 sites, with a standard error of about 0.08. Hops were searched at 7 sites, which lets a form settle lower.", "r²SCAN": -0.47, "HSE06": -0.74, "DD-PBE0": -1.24, "HISS": -1.15, "HSE06, relaxed": -0.75}, {"member": "In:Ga:Zn = 0:1:5, cooled at 30 K/ps", "note": "Over 7 of 7 sites, with a standard error of about 0.08. Hops were searched at 7 sites, which lets a form settle lower.", "r²SCAN": -0.62, "HSE06": -0.97, "DD-PBE0": -1.44, "HISS": -1.43}], "agreement": {"margin": 0.23, "all methods": {"on_each_member's_sign": {"agree": 6, "disagree": 0}, "on_each_pair's_order": {"agree": 3, "disagree": 0, "too_close_to_tell": 12}}, "HSE06 against r²SCAN": {"on_each_member's_sign": {"agree": 6, "disagree": 0}, "on_each_pair's_order": {"agree": 3, "disagree": 0, "too_close_to_tell": 12}, "mean_difference": -0.28, "mean_absolute_difference_as_percent_of_the_mean_size": 41.8, "mean_absolute_difference_in_changes_between_members_as_percent_of_their_mean_size": null}, "DD-PBE0 against r²SCAN": {"on_each_member's_sign": {"agree": 6, "disagree": 0}, "on_each_pair's_order": {"agree": 3, "disagree": 0, "too_close_to_tell": 12}, "mean_difference": -0.798, "mean_absolute_difference_as_percent_of_the_mean_size": 119.2, "mean_absolute_difference_in_changes_between_members_as_percent_of_their_mean_size": null}, "HISS against r²SCAN": {"on_each_member's_sign": {"agree": 6, "disagree": 0}, "on_each_pair's_order": {"agree": 3, "disagree": 0, "too_close_to_tell": 12}, "mean_difference": -0.713, "mean_absolute_difference_as_percent_of_the_mean_size": 106.5, "mean_absolute_difference_in_changes_between_members_as_percent_of_their_mean_size": null}, "HSE06, relaxed against r²SCAN": {"on_each_member's_sign": {"agree": 5, "disagree": 0}, "on_each_pair's_order": {"agree": 3, "disagree": 0, "too_close_to_tell": 7}, "mean_difference": -0.284, "mean_absolute_difference_as_percent_of_the_mean_size": 41.8, "mean_absolute_difference_in_changes_between_members_as_percent_of_their_mean_size": null}}}, {"quantity": "the mean over sites of the level (−1/−2) from the conduction edge, in eV", "methods_and_checks": ["Plane-wave PAW DFT in our DFT code, in periodic amorphous cells of about 72 metal atoms that a learned potential quenched and r²SCAN relaxed. r²SCAN found the structures, and the hybrids are single points there. DD-PBE0 has 1/ε∞ of exact exchange, and HISS is a double range-separated hybrid. Each site is an O that was chosen beside its cell's widest void. \"HSE06, relaxed\" is no single point, but has each structure converged again in HSE06. At each charge DFT relaxed starting structures about the site. Where a first round of those gave a form of the wanted sort, with an even number of electrons, a learned potential proposed more. The lowest form of that sort was taken, which needn't be the lowest in the cell. Where hops were searched, it then settled, step by step, into any lower minimum that it reaches with its charge kept, either over less than 0.2 eV or, if that minimum is no hop away, by a way no higher than its lowest hop. The film wasn't annealed about it. The two added O stay bonded: as a molecule at 0, a superoxide at −1 and a peroxide at −2. Unlike other even forms, the molecule was relaxed with spin, as a triplet, and has to keep at least 1.4 of its spin of 2 on its own atoms. Two separate added O may lie lower, and so may the charge −4, as two oxide ions. The first starts lay within about 3.5 Å of the chosen O, and were followed wherever they relaxed to. No dispersion correction was added, which would lower a molecule's energy in the film. Its turning and rattling are treated as harmonic vibrations, which is crude in a wide void. A formation energy has the Fermi level at the same method's conduction edge, counts O from ½O₂ at rest, and has Kumagai and Oba's correction for a charge's images. A level (q/q′) is the Fermi level at which those charges' lowest forms tie. Unless they say otherwise, levels are counted from the same method's conduction edge in the perfect cell, with its atoms at rest, so a positive one is in the band. The valence edge is that cell's highest filled level, and a level under it means that the holes would rather be in the band. Two charges' forms may lie at different places, and what is calculated from both then includes the energy of that move. A site that has no such form, as one that traps nothing, has no value. Two sites that lead to one form count once. The methods share their sites, so they can agree on a difference that is only the sites' scatter. At 30 sites of ten such defects in three compositions, r²SCAN's search was repeated with up to twice the starts and other random shakes. Of their 55 forms, 51 kept their energy within 0.05 eV. The other four differed by 0.3 to 0.5 eV (20 to 35% of r²SCAN's mean gap), two each way, so a search can miss a lower form. In cells four times as large, relaxed again in r²SCAN at the lower cutoff and with no new search, 55 formation energies moved by 0.13 eV, and 39 levels by 0.12 (root mean squares; both about 9% of that gap). Those of charged added O, of two holes and of two trapped electrons moved by up to 0.5. At the same structures, 16 r²SCAN levels differed in VASP by 0.04 eV, and 47 formation energies by 0.08 (root mean squares; 3 and 6% of that gap). From each method's conduction edge, 27 two-electron levels of added O, and of N, F or Cl in an O's place, lay on average 0.60 eV higher in r²SCAN than in the RPA with G₀W₀'s edge, and 0.42 higher in HSE06 (20 and 14% of G₀W₀'s gap). DD-PBE0's and HISS's differed from the RPA's by 2 and 4% of it (root mean squares). No energy or level of this defect in an amorphous film was compared with a measurement, so those and their trends with composition are unchecked. We found no sound measured energy of a peroxide of In, Ga or Zn. In crystals, the enthalpies of making Li₂O₂, SrO₂ and BaO₂ from their metals' oxides and O₂ were compared with measured ones, at 298 K and with r²SCAN's harmonic modes. HSE06's were too high by 0.29 eV for each added O (a root mean square; 49% of their size), which misses our bar of 0.2 eV, DD-PBE0's by 49%, HISS's by 41% and r²SCAN's by 27%. HSE06's changes between metals were off by 17% of the measured changes, within our bar of 50%. HSE06's gap of amorphous InGaZnO₄ is 21% under measured ones, and DD-PBE0's and HISS's are 8 to 9% over."], "members": [{"member": "In:Ga:Zn = 0:1:0, cooled at 10 K/ps", "note": "Over 8 of 8 sites, with a standard error of about 0.14. Hops were searched at 8 sites, which lets a form settle lower.", "r²SCAN": -0.92, "HSE06": -1.15, "DD-PBE0": -1.69, "HISS": -1.58, "HSE06, relaxed": -1.17}, {"member": "In:Ga:Zn = 0:5:1, cooled at 10 K/ps", "note": "Over 8 of 8 sites, with a standard error of about 0.05. Hops were searched at 8 sites, which lets a form settle lower.", "r²SCAN": -0.65, "HSE06": -0.89, "DD-PBE0": -1.42, "HISS": -1.27, "HSE06, relaxed": -0.91}, {"member": "In:Ga:Zn = 0:2:1, cooled at 10 K/ps", "note": "Over 8 of 8 sites, with a standard error of about 0.12. Hops were searched at 8 sites, which lets a form settle lower.", "r²SCAN": -0.63, "HSE06": -0.85, "DD-PBE0": -1.41, "HISS": -1.26, "HSE06, relaxed": -0.88}, {"member": "In:Ga:Zn = 0:1:1, cooled at 10 K/ps", "note": "Over 8 of 8 sites, with a standard error of about 0.11. Hops were searched at 8 sites, which lets a form settle lower.", "r²SCAN": -0.66, "HSE06": -0.92, "DD-PBE0": -1.44, "HISS": -1.33, "HSE06, relaxed": -0.93}, {"member": "In:Ga:Zn = 0:1:2, cooled at 30 K/ps", "note": "Over 7 of 7 sites, with a standard error of about 0.04. Hops were searched at 7 sites, which lets a form settle lower.", "r²SCAN": -0.44, "HSE06": -0.67, "DD-PBE0": -1.18, "HISS": -1.1, "HSE06, relaxed": -0.69}, {"member": "In:Ga:Zn = 0:1:5, cooled at 30 K/ps", "note": "Over 6 of 7 sites, with a standard error of about 0.10. Hops were searched at 7 sites, which lets a form settle lower.", "r²SCAN": -0.44, "HSE06": -0.69, "DD-PBE0": -1.14, "HISS": -1.12, "HSE06, relaxed": -0.7}], "agreement": {"margin": 0.19, "all methods": {"on_each_member's_sign": {"agree": 6, "disagree": 0}, "on_each_pair's_order": {"agree": 7, "disagree": 0, "too_close_to_tell": 8}}, "HSE06 against r²SCAN": {"on_each_member's_sign": {"agree": 6, "disagree": 0}, "on_each_pair's_order": {"agree": 9, "disagree": 0, "too_close_to_tell": 6}, "mean_difference": -0.238, "mean_absolute_difference_as_percent_of_the_mean_size": 38.2, "mean_absolute_difference_in_changes_between_members_as_percent_of_their_mean_size": 8.8}, "DD-PBE0 against r²SCAN": {"on_each_member's_sign": {"agree": 6, "disagree": 0}, "on_each_pair's_order": {"agree": 9, "disagree": 0, "too_close_to_tell": 6}, "mean_difference": -0.757, "mean_absolute_difference_as_percent_of_the_mean_size": 121.4, "mean_absolute_difference_in_changes_between_members_as_percent_of_their_mean_size": 16.9}, "HISS against r²SCAN": {"on_each_member's_sign": {"agree": 6, "disagree": 0}, "on_each_pair's_order": {"agree": 7, "disagree": 0, "too_close_to_tell": 8}, "mean_difference": -0.653, "mean_absolute_difference_as_percent_of_the_mean_size": 104.8, "mean_absolute_difference_in_changes_between_members_as_percent_of_their_mean_size": 13.6}, "HSE06, relaxed against r²SCAN": {"on_each_member's_sign": {"agree": 6, "disagree": 0}, "on_each_pair's_order": {"agree": 9, "disagree": 0, "too_close_to_tell": 6}, "mean_difference": -0.257, "mean_absolute_difference_as_percent_of_the_mean_size": 41.2, "mean_absolute_difference_in_changes_between_members_as_percent_of_their_mean_size": 4.5}}}, {"quantity": "the mean over sites of the correlation energy U, which is the second electron's level less the first's, in eV", "methods_and_checks": ["Plane-wave PAW DFT in our DFT code, in periodic amorphous cells of about 72 metal atoms that a learned potential quenched and r²SCAN relaxed. r²SCAN found the structures, and the hybrids are single points there. DD-PBE0 has 1/ε∞ of exact exchange, and HISS is a double range-separated hybrid. Each site is an O that was chosen beside its cell's widest void. \"HSE06, relaxed\" is no single point, but has each structure converged again in HSE06. At each charge DFT relaxed starting structures about the site. Where a first round of those gave a form of the wanted sort, with an even number of electrons, a learned potential proposed more. The lowest form of that sort was taken, which needn't be the lowest in the cell. Where hops were searched, it then settled, step by step, into any lower minimum that it reaches with its charge kept, either over less than 0.2 eV or, if that minimum is no hop away, by a way no higher than its lowest hop. The film wasn't annealed about it. The two added O stay bonded: as a molecule at 0, a superoxide at −1 and a peroxide at −2. Unlike other even forms, the molecule was relaxed with spin, as a triplet, and has to keep at least 1.4 of its spin of 2 on its own atoms. Two separate added O may lie lower, and so may the charge −4, as two oxide ions. The first starts lay within about 3.5 Å of the chosen O, and were followed wherever they relaxed to. No dispersion correction was added, which would lower a molecule's energy in the film. Its turning and rattling are treated as harmonic vibrations, which is crude in a wide void. A formation energy has the Fermi level at the same method's conduction edge, counts O from ½O₂ at rest, and has Kumagai and Oba's correction for a charge's images. A level (q/q′) is the Fermi level at which those charges' lowest forms tie. Unless they say otherwise, levels are counted from the same method's conduction edge in the perfect cell, with its atoms at rest, so a positive one is in the band. The valence edge is that cell's highest filled level, and a level under it means that the holes would rather be in the band. Two charges' forms may lie at different places, and what is calculated from both then includes the energy of that move. A site that has no such form, as one that traps nothing, has no value. Two sites that lead to one form count once. The methods share their sites, so they can agree on a difference that is only the sites' scatter. At 30 sites of ten such defects in three compositions, r²SCAN's search was repeated with up to twice the starts and other random shakes. Of their 55 forms, 51 kept their energy within 0.05 eV. The other four differed by 0.3 to 0.5 eV (20 to 35% of r²SCAN's mean gap), two each way, so a search can miss a lower form. In cells four times as large, relaxed again in r²SCAN at the lower cutoff and with no new search, 55 formation energies moved by 0.13 eV, and 39 levels by 0.12 (root mean squares; both about 9% of that gap). Those of charged added O, of two holes and of two trapped electrons moved by up to 0.5. At the same structures, 16 r²SCAN levels differed in VASP by 0.04 eV, and 47 formation energies by 0.08 (root mean squares; 3 and 6% of that gap). From each method's conduction edge, 27 two-electron levels of added O, and of N, F or Cl in an O's place, lay on average 0.60 eV higher in r²SCAN than in the RPA with G₀W₀'s edge, and 0.42 higher in HSE06 (20 and 14% of G₀W₀'s gap). DD-PBE0's and HISS's differed from the RPA's by 2 and 4% of it (root mean squares). No energy or level of this defect in an amorphous film was compared with a measurement, so those and their trends with composition are unchecked. We found no sound measured energy of a peroxide of In, Ga or Zn. In crystals, the enthalpies of making Li₂O₂, SrO₂ and BaO₂ from their metals' oxides and O₂ were compared with measured ones, at 298 K and with r²SCAN's harmonic modes. HSE06's were too high by 0.29 eV for each added O (a root mean square; 49% of their size), which misses our bar of 0.2 eV, DD-PBE0's by 49%, HISS's by 41% and r²SCAN's by 27%. HSE06's changes between metals were off by 17% of the measured changes, within our bar of 50%. HSE06's gap of amorphous InGaZnO₄ is 21% under measured ones, and DD-PBE0's and HISS's are 8 to 9% over."], "members": [{"member": "In:Ga:Zn = 0:1:0, cooled at 10 K/ps", "note": "Over 8 of 8 sites, with a standard error of about 0.22. Hops were searched at 8 sites, which lets a form settle lower.", "r²SCAN": -0.25, "HSE06": -0.26, "DD-PBE0": -0.26, "HISS": -0.25, "HSE06, relaxed": -0.25}, {"member": "In:Ga:Zn = 0:5:1, cooled at 10 K/ps", "note": "Over 8 of 8 sites, with a standard error of about 0.10. Hops were searched at 8 sites, which lets a form settle lower.", "r²SCAN": 0.17, "HSE06": 0.23, "DD-PBE0": 0.25, "HISS": 0.3, "HSE06, relaxed": 0.23}, {"member": "In:Ga:Zn = 0:2:1, cooled at 10 K/ps", "note": "Over 8 of 8 sites, with a standard error of about 0.17. Hops were searched at 8 sites, which lets a form settle lower.", "r²SCAN": 0.08, "HSE06": 0.15, "DD-PBE0": 0.14, "HISS": 0.15, "HSE06, relaxed": 0.13}, {"member": "In:Ga:Zn = 0:1:1, cooled at 10 K/ps", "note": "Over 8 of 8 sites, with a standard error of about 0.17. Hops were searched at 8 sites, which lets a form settle lower.", "r²SCAN": 0.05, "HSE06": 0.06, "DD-PBE0": 0.06, "HISS": 0.06, "HSE06, relaxed": 0.07}, {"member": "In:Ga:Zn = 0:1:2, cooled at 30 K/ps", "note": "Over 7 of 7 sites, with a standard error of about 0.10. Hops were searched at 7 sites, which lets a form settle lower.", "r²SCAN": 0.03, "HSE06": 0.06, "DD-PBE0": 0.06, "HISS": 0.05, "HSE06, relaxed": 0.06}, {"member": "In:Ga:Zn = 0:1:5, cooled at 30 K/ps", "note": "Over 7 of 7 sites, with a standard error of about 0.10. Hops were searched at 7 sites, which lets a form settle lower.", "r²SCAN": 0.16, "HSE06": 0.25, "DD-PBE0": 0.26, "HISS": 0.29}], "agreement": {"margin": 0.32, "all methods": {"on_each_member's_sign": {"agree": 0, "disagree": 0, "too_close_to_tell": 6}, "on_each_pair's_order": {"agree": 3, "disagree": 0, "too_close_to_tell": 12}}, "HSE06 against r²SCAN": {"on_each_member's_sign": {"agree": 0, "disagree": 0, "too_close_to_tell": 6}, "on_each_pair's_order": {"agree": 3, "disagree": 0, "too_close_to_tell": 12}, "mean_difference": 0.0417, "mean_absolute_difference_as_percent_of_the_mean_size": null, "mean_absolute_difference_in_changes_between_members_as_percent_of_their_mean_size": null}, "DD-PBE0 against r²SCAN": {"on_each_member's_sign": {"agree": 0, "disagree": 0, "too_close_to_tell": 6}, "on_each_pair's_order": {"agree": 3, "disagree": 0, "too_close_to_tell": 12}, "mean_difference": 0.045, "mean_absolute_difference_as_percent_of_the_mean_size": null, "mean_absolute_difference_in_changes_between_members_as_percent_of_their_mean_size": null}, "HISS against r²SCAN": {"on_each_member's_sign": {"agree": 0, "disagree": 0, "too_close_to_tell": 6}, "on_each_pair's_order": {"agree": 3, "disagree": 0, "too_close_to_tell": 12}, "mean_difference": 0.06, "mean_absolute_difference_as_percent_of_the_mean_size": null, "mean_absolute_difference_in_changes_between_members_as_percent_of_their_mean_size": null}, "HSE06, relaxed against r²SCAN": {"on_each_member's_sign": {"agree": 0, "disagree": 0, "too_close_to_tell": 5}, "on_each_pair's_order": {"agree": 2, "disagree": 0, "too_close_to_tell": 8}, "mean_difference": 0.032, "mean_absolute_difference_as_percent_of_the_mean_size": null, "mean_absolute_difference_in_changes_between_members_as_percent_of_their_mean_size": null}}}, {"quantity": "the mean over sites of the formation energy at charge 0, in eV", "methods_and_checks": ["Plane-wave PAW DFT in our DFT code, in periodic amorphous cells of about 72 metal atoms that a learned potential quenched and r²SCAN relaxed. r²SCAN found the structures, and the hybrids are single points there. DD-PBE0 has 1/ε∞ of exact exchange, and HISS is a double range-separated hybrid. Each site is an O that was chosen beside its cell's widest void. \"HSE06, relaxed\" is no single point, but has each structure converged again in HSE06. At each charge DFT relaxed starting structures about the site. Where a first round of those gave a form of the wanted sort, with an even number of electrons, a learned potential proposed more. The lowest form of that sort was taken, which needn't be the lowest in the cell. Where hops were searched, it then settled, step by step, into any lower minimum that it reaches with its charge kept, either over less than 0.2 eV or, if that minimum is no hop away, by a way no higher than its lowest hop. The film wasn't annealed about it. The two added O stay bonded: as a molecule at 0, a superoxide at −1 and a peroxide at −2. Unlike other even forms, the molecule was relaxed with spin, as a triplet, and has to keep at least 1.4 of its spin of 2 on its own atoms. Two separate added O may lie lower, and so may the charge −4, as two oxide ions. The first starts lay within about 3.5 Å of the chosen O, and were followed wherever they relaxed to. No dispersion correction was added, which would lower a molecule's energy in the film. Its turning and rattling are treated as harmonic vibrations, which is crude in a wide void. A formation energy has the Fermi level at the same method's conduction edge, counts O from ½O₂ at rest, and has Kumagai and Oba's correction for a charge's images. A level (q/q′) is the Fermi level at which those charges' lowest forms tie. Unless they say otherwise, levels are counted from the same method's conduction edge in the perfect cell, with its atoms at rest, so a positive one is in the band. The valence edge is that cell's highest filled level, and a level under it means that the holes would rather be in the band. Two charges' forms may lie at different places, and what is calculated from both then includes the energy of that move. A site that has no such form, as one that traps nothing, has no value. Two sites that lead to one form count once. The methods share their sites, so they can agree on a difference that is only the sites' scatter. At 30 sites of ten such defects in three compositions, r²SCAN's search was repeated with up to twice the starts and other random shakes. Of their 55 forms, 51 kept their energy within 0.05 eV. The other four differed by 0.3 to 0.5 eV (20 to 35% of r²SCAN's mean gap), two each way, so a search can miss a lower form. In cells four times as large, relaxed again in r²SCAN at the lower cutoff and with no new search, 55 formation energies moved by 0.13 eV, and 39 levels by 0.12 (root mean squares; both about 9% of that gap). Those of charged added O, of two holes and of two trapped electrons moved by up to 0.5. At the same structures, 16 r²SCAN levels differed in VASP by 0.04 eV, and 47 formation energies by 0.08 (root mean squares; 3 and 6% of that gap). From each method's conduction edge, 27 two-electron levels of added O, and of N, F or Cl in an O's place, lay on average 0.60 eV higher in r²SCAN than in the RPA with G₀W₀'s edge, and 0.42 higher in HSE06 (20 and 14% of G₀W₀'s gap). DD-PBE0's and HISS's differed from the RPA's by 2 and 4% of it (root mean squares). No energy or level of this defect in an amorphous film was compared with a measurement, so those and their trends with composition are unchecked. We found no sound measured energy of a peroxide of In, Ga or Zn. In crystals, the enthalpies of making Li₂O₂, SrO₂ and BaO₂ from their metals' oxides and O₂ were compared with measured ones, at 298 K and with r²SCAN's harmonic modes. HSE06's were too high by 0.29 eV for each added O (a root mean square; 49% of their size), which misses our bar of 0.2 eV, DD-PBE0's by 49%, HISS's by 41% and r²SCAN's by 27%. HSE06's changes between metals were off by 17% of the measured changes, within our bar of 50%. HSE06's gap of amorphous InGaZnO₄ is 21% under measured ones, and DD-PBE0's and HISS's are 8 to 9% over."], "members": [{"member": "In:Ga:Zn = 0:1:0, cooled at 10 K/ps", "note": "Over 8 of 8 sites, with a standard error of about 0.18. Hops were searched at 8 sites, which lets a form settle lower.", "r²SCAN": 0.53, "HSE06": 0.9, "DD-PBE0": 0.86, "HISS": 0.81, "HSE06, relaxed": 0.89}, {"member": "In:Ga:Zn = 0:5:1, cooled at 10 K/ps", "note": "Over 8 of 8 sites, with a standard error of about 0.09. Hops were searched at 8 sites, which lets a form settle lower.", "r²SCAN": 0.74, "HSE06": 1.18, "DD-PBE0": 1.14, "HISS": 1.08, "HSE06, relaxed": 1.17}, {"member": "In:Ga:Zn = 0:2:1, cooled at 10 K/ps", "note": "Over 8 of 8 sites, with a standard error of about 0.12. Hops were searched at 8 sites, which lets a form settle lower.", "r²SCAN": 0.31, "HSE06": 0.72, "DD-PBE0": 0.7, "HISS": 0.66, "HSE06, relaxed": 0.71}, {"member": "In:Ga:Zn = 0:1:1, cooled at 10 K/ps", "note": "Over 8 of 8 sites, with a standard error of about 0.10. Hops were searched at 8 sites, which lets a form settle lower.", "r²SCAN": 0.53, "HSE06": 0.98, "DD-PBE0": 0.95, "HISS": 0.89, "HSE06, relaxed": 0.97}, {"member": "In:Ga:Zn = 0:1:2, cooled at 30 K/ps", "note": "Over 7 of 7 sites, with a standard error of about 0.12. Hops were searched at 7 sites, which lets a form settle lower.", "r²SCAN": 0.13, "HSE06": 0.52, "DD-PBE0": 0.5, "HISS": 0.45, "HSE06, relaxed": 0.5}, {"member": "In:Ga:Zn = 0:1:5, cooled at 30 K/ps", "note": "Over 6 of 7 sites, with a standard error of about 0.13. Hops were searched at 7 sites, which lets a form settle lower.", "r²SCAN": 0.34, "HSE06": 0.88, "DD-PBE0": 0.86, "HISS": 0.83, "HSE06, relaxed": 0.85}], "agreement": {"margin": 0.25, "all methods": {"on_each_member's_sign": {"agree": 5, "disagree": 0, "too_close_to_tell": 1}, "on_each_pair's_order": {"agree": 4, "disagree": 0, "too_close_to_tell": 11}}, "HSE06 against r²SCAN": {"on_each_member's_sign": {"agree": 5, "disagree": 0, "too_close_to_tell": 1}, "on_each_pair's_order": {"agree": 5, "disagree": 0, "too_close_to_tell": 10}, "mean_difference": 0.433, "mean_absolute_difference_as_percent_of_the_mean_size": 100.8, "mean_absolute_difference_in_changes_between_members_as_percent_of_their_mean_size": 27.2}, "DD-PBE0 against r²SCAN": {"on_each_member's_sign": {"agree": 5, "disagree": 0, "too_close_to_tell": 1}, "on_each_pair's_order": {"agree": 5, "disagree": 0, "too_close_to_tell": 10}, "mean_difference": 0.405, "mean_absolute_difference_as_percent_of_the_mean_size": 94.2, "mean_absolute_difference_in_changes_between_members_as_percent_of_their_mean_size": 28.5}, "HISS against r²SCAN": {"on_each_member's_sign": {"agree": 5, "disagree": 0, "too_close_to_tell": 1}, "on_each_pair's_order": {"agree": 4, "disagree": 0, "too_close_to_tell": 11}, "mean_difference": 0.357, "mean_absolute_difference_as_percent_of_the_mean_size": 82.9, "mean_absolute_difference_in_changes_between_members_as_percent_of_their_mean_size": 30.3}, "HSE06, relaxed against r²SCAN": {"on_each_member's_sign": {"agree": 5, "disagree": 0, "too_close_to_tell": 1}, "on_each_pair's_order": {"agree": 5, "disagree": 0, "too_close_to_tell": 10}, "mean_difference": 0.418, "mean_absolute_difference_as_percent_of_the_mean_size": 97.3, "mean_absolute_difference_in_changes_between_members_as_percent_of_their_mean_size": 25.4}}}, {"quantity": "the mean over sites of the formation energy at charge −1, in eV", "methods_and_checks": ["Plane-wave PAW DFT in our DFT code, in periodic amorphous cells of about 72 metal atoms that a learned potential quenched and r²SCAN relaxed. r²SCAN found the structures, and the hybrids are single points there. DD-PBE0 has 1/ε∞ of exact exchange, and HISS is a double range-separated hybrid. Each site is an O that was chosen beside its cell's widest void. \"HSE06, relaxed\" is no single point, but has each structure converged again in HSE06. At each charge DFT relaxed starting structures about the site. Where a first round of those gave a form of the wanted sort, with an even number of electrons, a learned potential proposed more. The lowest form of that sort was taken, which needn't be the lowest in the cell. Where hops were searched, it then settled, step by step, into any lower minimum that it reaches with its charge kept, either over less than 0.2 eV or, if that minimum is no hop away, by a way no higher than its lowest hop. The film wasn't annealed about it. The two added O stay bonded: as a molecule at 0, a superoxide at −1 and a peroxide at −2. Unlike other even forms, the molecule was relaxed with spin, as a triplet, and has to keep at least 1.4 of its spin of 2 on its own atoms. Two separate added O may lie lower, and so may the charge −4, as two oxide ions. The first starts lay within about 3.5 Å of the chosen O, and were followed wherever they relaxed to. No dispersion correction was added, which would lower a molecule's energy in the film. Its turning and rattling are treated as harmonic vibrations, which is crude in a wide void. A formation energy has the Fermi level at the same method's conduction edge, counts O from ½O₂ at rest, and has Kumagai and Oba's correction for a charge's images. A level (q/q′) is the Fermi level at which those charges' lowest forms tie. Unless they say otherwise, levels are counted from the same method's conduction edge in the perfect cell, with its atoms at rest, so a positive one is in the band. The valence edge is that cell's highest filled level, and a level under it means that the holes would rather be in the band. Two charges' forms may lie at different places, and what is calculated from both then includes the energy of that move. A site that has no such form, as one that traps nothing, has no value. Two sites that lead to one form count once. The methods share their sites, so they can agree on a difference that is only the sites' scatter. At 30 sites of ten such defects in three compositions, r²SCAN's search was repeated with up to twice the starts and other random shakes. Of their 55 forms, 51 kept their energy within 0.05 eV. The other four differed by 0.3 to 0.5 eV (20 to 35% of r²SCAN's mean gap), two each way, so a search can miss a lower form. In cells four times as large, relaxed again in r²SCAN at the lower cutoff and with no new search, 55 formation energies moved by 0.13 eV, and 39 levels by 0.12 (root mean squares; both about 9% of that gap). Those of charged added O, of two holes and of two trapped electrons moved by up to 0.5. At the same structures, 16 r²SCAN levels differed in VASP by 0.04 eV, and 47 formation energies by 0.08 (root mean squares; 3 and 6% of that gap). From each method's conduction edge, 27 two-electron levels of added O, and of N, F or Cl in an O's place, lay on average 0.60 eV higher in r²SCAN than in the RPA with G₀W₀'s edge, and 0.42 higher in HSE06 (20 and 14% of G₀W₀'s gap). DD-PBE0's and HISS's differed from the RPA's by 2 and 4% of it (root mean squares). No energy or level of this defect in an amorphous film was compared with a measurement, so those and their trends with composition are unchecked. We found no sound measured energy of a peroxide of In, Ga or Zn. In crystals, the enthalpies of making Li₂O₂, SrO₂ and BaO₂ from their metals' oxides and O₂ were compared with measured ones, at 298 K and with r²SCAN's harmonic modes. HSE06's were too high by 0.29 eV for each added O (a root mean square; 49% of their size), which misses our bar of 0.2 eV, DD-PBE0's by 49%, HISS's by 41% and r²SCAN's by 27%. HSE06's changes between metals were off by 17% of the measured changes, within our bar of 50%. HSE06's gap of amorphous InGaZnO₄ is 21% under measured ones, and DD-PBE0's and HISS's are 8 to 9% over."], "members": [{"member": "In:Ga:Zn = 0:1:0, cooled at 10 K/ps", "note": "Over 8 of 8 sites, with a standard error of about 0.19. Hops were searched at 8 sites, which lets a form settle lower.", "r²SCAN": -0.14, "HSE06": 0.0, "DD-PBE0": -0.56, "HISS": -0.52, "HSE06, relaxed": -0.03}, {"member": "In:Ga:Zn = 0:5:1, cooled at 10 K/ps", "note": "Over 8 of 8 sites, with a standard error of about 0.13. Hops were searched at 8 sites, which lets a form settle lower.", "r²SCAN": -0.08, "HSE06": 0.06, "DD-PBE0": -0.52, "HISS": -0.49, "HSE06, relaxed": 0.03}, {"member": "In:Ga:Zn = 0:2:1, cooled at 10 K/ps", "note": "Over 8 of 8 sites, with a standard error of about 0.11. Hops were searched at 8 sites, which lets a form settle lower.", "r²SCAN": -0.41, "HSE06": -0.28, "DD-PBE0": -0.85, "HISS": -0.75, "HSE06, relaxed": -0.31}, {"member": "In:Ga:Zn = 0:1:1, cooled at 10 K/ps", "note": "Over 8 of 8 sites, with a standard error of about 0.16. Hops were searched at 8 sites, which lets a form settle lower.", "r²SCAN": -0.18, "HSE06": 0.0, "DD-PBE0": -0.56, "HISS": -0.5, "HSE06, relaxed": -0.03}, {"member": "In:Ga:Zn = 0:1:2, cooled at 30 K/ps", "note": "Over 7 of 7 sites, with a standard error of about 0.14. Hops were searched at 7 sites, which lets a form settle lower.", "r²SCAN": -0.34, "HSE06": -0.22, "DD-PBE0": -0.74, "HISS": -0.7, "HSE06, relaxed": -0.25}, {"member": "In:Ga:Zn = 0:1:5, cooled at 30 K/ps", "note": "Over 6 of 7 sites, with a standard error of about 0.16. Hops were searched at 7 sites, which lets a form settle lower.", "r²SCAN": -0.25, "HSE06": -0.08, "DD-PBE0": -0.55, "HISS": -0.58, "HSE06, relaxed": -0.11}], "agreement": {"margin": 0.28, "all methods": {"on_each_member's_sign": {"agree": 0, "disagree": 0, "too_close_to_tell": 6}, "on_each_pair's_order": {"agree": 0, "disagree": 0, "too_close_to_tell": 15}}, "HSE06 against r²SCAN": {"on_each_member's_sign": {"agree": 0, "disagree": 0, "too_close_to_tell": 6}, "on_each_pair's_order": {"agree": 1, "disagree": 0, "too_close_to_tell": 14}, "mean_difference": 0.147, "mean_absolute_difference_as_percent_of_the_mean_size": null, "mean_absolute_difference_in_changes_between_members_as_percent_of_their_mean_size": null}, "DD-PBE0 against r²SCAN": {"on_each_member's_sign": {"agree": 2, "disagree": 0, "too_close_to_tell": 4}, "on_each_pair's_order": {"agree": 1, "disagree": 0, "too_close_to_tell": 14}, "mean_difference": -0.397, "mean_absolute_difference_as_percent_of_the_mean_size": null, "mean_absolute_difference_in_changes_between_members_as_percent_of_their_mean_size": null}, "HISS against r²SCAN": {"on_each_member's_sign": {"agree": 2, "disagree": 0, "too_close_to_tell": 4}, "on_each_pair's_order": {"agree": 0, "disagree": 0, "too_close_to_tell": 15}, "mean_difference": -0.357, "mean_absolute_difference_as_percent_of_the_mean_size": null, "mean_absolute_difference_in_changes_between_members_as_percent_of_their_mean_size": null}, "HSE06, relaxed against r²SCAN": {"on_each_member's_sign": {"agree": 1, "disagree": 0, "too_close_to_tell": 5}, "on_each_pair's_order": {"agree": 1, "disagree": 0, "too_close_to_tell": 14}, "mean_difference": 0.117, "mean_absolute_difference_as_percent_of_the_mean_size": null, "mean_absolute_difference_in_changes_between_members_as_percent_of_their_mean_size": null}}}, {"quantity": "the mean over sites of the formation energy at charge −2, in eV", "methods_and_checks": ["Plane-wave PAW DFT in our DFT code, in periodic amorphous cells of about 72 metal atoms that a learned potential quenched and r²SCAN relaxed. r²SCAN found the structures, and the hybrids are single points there. DD-PBE0 has 1/ε∞ of exact exchange, and HISS is a double range-separated hybrid. Each site is an O that was chosen beside its cell's widest void. \"HSE06, relaxed\" is no single point, but has each structure converged again in HSE06. At each charge DFT relaxed starting structures about the site. Where a first round of those gave a form of the wanted sort, with an even number of electrons, a learned potential proposed more. The lowest form of that sort was taken, which needn't be the lowest in the cell. Where hops were searched, it then settled, step by step, into any lower minimum that it reaches with its charge kept, either over less than 0.2 eV or, if that minimum is no hop away, by a way no higher than its lowest hop. The film wasn't annealed about it. The two added O stay bonded: as a molecule at 0, a superoxide at −1 and a peroxide at −2. Unlike other even forms, the molecule was relaxed with spin, as a triplet, and has to keep at least 1.4 of its spin of 2 on its own atoms. Two separate added O may lie lower, and so may the charge −4, as two oxide ions. The first starts lay within about 3.5 Å of the chosen O, and were followed wherever they relaxed to. No dispersion correction was added, which would lower a molecule's energy in the film. Its turning and rattling are treated as harmonic vibrations, which is crude in a wide void. A formation energy has the Fermi level at the same method's conduction edge, counts O from ½O₂ at rest, and has Kumagai and Oba's correction for a charge's images. A level (q/q′) is the Fermi level at which those charges' lowest forms tie. Unless they say otherwise, levels are counted from the same method's conduction edge in the perfect cell, with its atoms at rest, so a positive one is in the band. The valence edge is that cell's highest filled level, and a level under it means that the holes would rather be in the band. Two charges' forms may lie at different places, and what is calculated from both then includes the energy of that move. A site that has no such form, as one that traps nothing, has no value. Two sites that lead to one form count once. The methods share their sites, so they can agree on a difference that is only the sites' scatter. At 30 sites of ten such defects in three compositions, r²SCAN's search was repeated with up to twice the starts and other random shakes. Of their 55 forms, 51 kept their energy within 0.05 eV. The other four differed by 0.3 to 0.5 eV (20 to 35% of r²SCAN's mean gap), two each way, so a search can miss a lower form. In cells four times as large, relaxed again in r²SCAN at the lower cutoff and with no new search, 55 formation energies moved by 0.13 eV, and 39 levels by 0.12 (root mean squares; both about 9% of that gap). Those of charged added O, of two holes and of two trapped electrons moved by up to 0.5. At the same structures, 16 r²SCAN levels differed in VASP by 0.04 eV, and 47 formation energies by 0.08 (root mean squares; 3 and 6% of that gap). From each method's conduction edge, 27 two-electron levels of added O, and of N, F or Cl in an O's place, lay on average 0.60 eV higher in r²SCAN than in the RPA with G₀W₀'s edge, and 0.42 higher in HSE06 (20 and 14% of G₀W₀'s gap). DD-PBE0's and HISS's differed from the RPA's by 2 and 4% of it (root mean squares). No energy or level of this defect in an amorphous film was compared with a measurement, so those and their trends with composition are unchecked. We found no sound measured energy of a peroxide of In, Ga or Zn. In crystals, the enthalpies of making Li₂O₂, SrO₂ and BaO₂ from their metals' oxides and O₂ were compared with measured ones, at 298 K and with r²SCAN's harmonic modes. HSE06's were too high by 0.29 eV for each added O (a root mean square; 49% of their size), which misses our bar of 0.2 eV, DD-PBE0's by 49%, HISS's by 41% and r²SCAN's by 27%. HSE06's changes between metals were off by 17% of the measured changes, within our bar of 50%. HSE06's gap of amorphous InGaZnO₄ is 21% under measured ones, and DD-PBE0's and HISS's are 8 to 9% over."], "members": [{"member": "In:Ga:Zn = 0:1:0, cooled at 10 K/ps", "note": "Over 8 of 8 sites, with a standard error of about 0.13. Hops were searched at 8 sites, which lets a form settle lower.", "r²SCAN": -1.07, "HSE06": -1.15, "DD-PBE0": -2.25, "HISS": -2.1, "HSE06, relaxed": -1.21}, {"member": "In:Ga:Zn = 0:5:1, cooled at 10 K/ps", "note": "Over 8 of 8 sites, with a standard error of about 0.11. Hops were searched at 8 sites, which lets a form settle lower.", "r²SCAN": -0.73, "HSE06": -0.83, "DD-PBE0": -1.94, "HISS": -1.76, "HSE06, relaxed": -0.88}, {"member": "In:Ga:Zn = 0:2:1, cooled at 10 K/ps", "note": "Over 8 of 8 sites, with a standard error of about 0.17. Hops were searched at 8 sites, which lets a form settle lower.", "r²SCAN": -1.04, "HSE06": -1.13, "DD-PBE0": -2.26, "HISS": -2.01, "HSE06, relaxed": -1.19}, {"member": "In:Ga:Zn = 0:1:1, cooled at 10 K/ps", "note": "Over 8 of 8 sites, with a standard error of about 0.12. Hops were searched at 8 sites, which lets a form settle lower.", "r²SCAN": -0.83, "HSE06": -0.92, "DD-PBE0": -2.0, "HISS": -1.84, "HSE06, relaxed": -0.97}, {"member": "In:Ga:Zn = 0:1:2, cooled at 30 K/ps", "note": "Over 7 of 7 sites, with a standard error of about 0.14. Hops were searched at 7 sites, which lets a form settle lower.", "r²SCAN": -0.77, "HSE06": -0.89, "DD-PBE0": -1.92, "HISS": -1.8, "HSE06, relaxed": -0.93}, {"member": "In:Ga:Zn = 0:1:5, cooled at 30 K/ps", "note": "Over 7 of 7 sites, with a standard error of about 0.13. Hops were searched at 7 sites, which lets a form settle lower.", "r²SCAN": -0.68, "HSE06": -0.76, "DD-PBE0": -1.68, "HISS": -1.68, "HSE06, relaxed": -0.8}], "agreement": {"margin": 0.24, "all methods": {"on_each_member's_sign": {"agree": 6, "disagree": 0}, "on_each_pair's_order": {"agree": 5, "disagree": 0, "too_close_to_tell": 10}}, "HSE06 against r²SCAN": {"on_each_member's_sign": {"agree": 6, "disagree": 0}, "on_each_pair's_order": {"agree": 5, "disagree": 0, "too_close_to_tell": 10}, "mean_difference": -0.0933, "mean_absolute_difference_as_percent_of_the_mean_size": 10.9, "mean_absolute_difference_in_changes_between_members_as_percent_of_their_mean_size": null}, "DD-PBE0 against r²SCAN": {"on_each_member's_sign": {"agree": 6, "disagree": 0}, "on_each_pair's_order": {"agree": 6, "disagree": 0, "too_close_to_tell": 9}, "mean_difference": -1.16, "mean_absolute_difference_as_percent_of_the_mean_size": 135.4, "mean_absolute_difference_in_changes_between_members_as_percent_of_their_mean_size": null}, "HISS against r²SCAN": {"on_each_member's_sign": {"agree": 6, "disagree": 0}, "on_each_pair's_order": {"agree": 5, "disagree": 0, "too_close_to_tell": 10}, "mean_difference": -1.01, "mean_absolute_difference_as_percent_of_the_mean_size": 118.6, "mean_absolute_difference_in_changes_between_members_as_percent_of_their_mean_size": null}, "HSE06, relaxed against r²SCAN": {"on_each_member's_sign": {"agree": 6, "disagree": 0}, "on_each_pair's_order": {"agree": 6, "disagree": 0, "too_close_to_tell": 9}, "mean_difference": -0.143, "mean_absolute_difference_as_percent_of_the_mean_size": 16.8, "mean_absolute_difference_in_changes_between_members_as_percent_of_their_mean_size": null}}}]}